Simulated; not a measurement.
{"formula": "La2Pd4AgSb3", "space_group": "P-4m2", "property": "Bader charges", "method": {"name": "r²SCAN, with Bader's analysis of the density", "program": "our DFT code", "known_error": "In our tests on over 100 crystals, our DFT code's and VASP's mean charges of an element differed by 0.01 e in the median, and by about 0.3 e at most, in perchlorates, where our DFT code's match a calculation with all the electrons."}, "notes": ["Sites are numbered by element in the order of the structure's list, and are given only where an element's atoms differ by 0.05 e or more.", "A Bader charge is not an oxidation state: in a salt it's usually smaller, and in an alloy it also counts how the atoms share the space.", "Our own script averages the atoms' charges, and gives any maximum of the density on a bond between two like atoms of a non-metal or metalloid to those atoms.", "Electrons between the atoms, as in an electride, count as an atom's unless the density has a maximum there.", "The values leave out spin–orbit coupling."], "values": {"mean_charges_e": {"La": 1.63, "Pd": -0.67, "Ag": -0.13, "Sb": -0.15}, "charges_of_unlike_sites_e": {"Pd1": -0.62, "Pd2": -0.62, "Pd3": -0.73}, "mean_basin_volumes_Å3": {"La": 23.3, "Pd": 21.0, "Ag": 19.7, "Sb": 24.4}}, "structure": {"cell": {"a": 4.589, "c": 10.607}, "sites": [["La", "2g", 0, 0.5, 0.2433], ["Pd", "1a", 0, 0, 0], ["Pd", "1b", 0.5, 0.5, 0], ["Pd", "2g", 0, 0.5, 0.6265], ["Ag", "1c", 0.5, 0.5, 0.5], ["Sb", "1d", 0, 0, 0.5], ["Sb", "2g", 0, 0.5, 0.8688]], "relaxed_in": "r²SCAN", "starting_structure": "a calculated one from the Alexandria database"}, "ground_state": {"method": "r²SCAN", "program": "our DFT code", "energy_above_hull_meV_per_atom": 13, "magnetic_order": "none"}, "run_times": {"this_property": ["Our DFT code, r²SCAN single point with Bader charges (10 atoms, 384 k-points): 45 s on 4 vCPUs (AMD EPYC)."]}}